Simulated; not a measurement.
{"formula": "FeNiP", "space_group": "P-62m", "property": "core-level shift in X-ray photoemission", "of": {"line": "P 2p", "reference": "CoP, in space group 62"}, "method": {"name": "r²SCAN without spin–orbit coupling, with a core electron lifted to the Fermi level on one atom in a supercell of 72 atoms, and the valence electrons relaxed (ΔSCF). Our own script subtracts the reference crystal's result", "program": "VASP 6.6.1", "known_error": "Our only tests on magnets were ten lines of Fe, Co, Ni, NiO, Co₃Sn₂S₂, CuBi₂O₄ and VN (to which r²SCAN gives moments), of which divalent Cu's lay 1.5 eV below the measured one, and the others from 0.7 below to 0.4 above, while in ionic oxides without moments most lines were about 1 eV too high."}, "notes": ["The spins were started in the crystal's antiferromagnetic order. The reference, CoP, is calculated with no moments allowed, so any shift includes what the moments themselves do.", "The sites of P are numbered as the structure lists them, and a value without a site is the mean over its atoms.", "A positive shift is a higher binding energy than the reference's. The initial-state part is from the level's depth in the ground state, and the screening part is positive where the hole is screened less well than in the reference. Satellites, vibrations and surfaces are left out.", "The level's depth is from the crystal's own cell, and the screening part from two runs of the supercell with the same settings, with the hole and without. There the hole's atom is a species of its own, and the others may have softer PAW files.", "The reference was calculated at its measured structure.", "The remaining notes are on the crystal's structure and ground state.", "A real form can lie above another if it is made at high pressure or temperature. DFT can also misrank two forms, as r²SCAN puts rutile above anatase, and hcp Co above bcc.", "r²SCAN puts the magnetic metals Cr, Fe and Co too low in energy beside many of their compounds, so one that has been made can seem unstable, most of all where that element is among its competing phases.", "r²SCAN can give a metal moments that are too large, or that the real one lacks, and can choose the wrong order."], "caution": "The crystal's structure or ground state is in some doubt; see the notes after the results.", "values": {"binding_energy_from_the_fermi_level_eV": 129.52, "binding_energy_shift_eV": 0.02, "initial_state_part_eV": -0.14, "screening_part_eV": 0.16, "binding_energy_from_the_fermi_level_by_site_eV": {"P1": 129.69, "P2": 129.44}, "binding_energy_shift_by_site_eV": {"P1": 0.19, "P2": -0.06}, "initial_state_part_by_site_eV": {"P1": -0.02, "P2": -0.2}, "screening_part_by_site_eV": {"P1": 0.21, "P2": 0.14}, "counted_from": "the Fermi level", "reference_counted_from": "the Fermi level"}, "structure": {"cell": {"a": 5.809, "c": 3.464}, "sites": [["Fe", "3f", 0.4056, 0, 0], ["Ni", "3g", 0.7452, 0, 0.5], ["P", "1a", 0, 0, 0], ["P", "2d", "1/3", "2/3", 0.5]], "relaxed_in": "r²SCAN", "starting_structure": "a calculated one from the Materials Project"}, "ground_state": {"method": "r²SCAN", "program": "our DFT code", "energy_above_hull_meV_per_atom": 12, "magnetic_order": "antiferromagnetic"}, "notes_on_the_results": {"notes": ["The remaining notes are on the crystal's structure and ground state.", "The crystal lies 12 meV per atom above another structure of this formula, one built by analogy with a form of FeCoP, in space group Pnma.", "In its magnetic order, a distortion strains the crystal by up to 0.4% and shifts atoms by up to 0.02 Å, which is averaged out in the structure that is given."]}, "run_times": {"this_property": ["VASP, r²SCAN ground state with its core levels, 2 runs: 2.0 min (8 atoms, 924 k-points) and 21 min (18 atoms, 448 k-points, spin-polarised) on 16 vCPUs.", "VASP, r²SCAN ΔSCF core-level binding energy from a ground state and a core-hole run, 3 runs: from 20 min (64 atoms, 3×3×3 k-mesh) to 1.7 h (72 atoms, 32 k-points, spin-polarised) on 16 vCPUs, summing to 3.0 h.", "Together these used 54 vCPU-hours.", "Its runs, timed or not, include those on its reference."]}}